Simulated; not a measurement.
{"material": "P6₃/mmc NbSe₂(0001) on R-3 Pd₂₀Te₇(10-11)", "family": "joints between two conductors", "design": {"substrate": "Pd20Te7", "film": "NbSe2", "fit": 1}, "method": "One abrupt interface between two stoichiometric slabs in vacuum, at 0 K, with the film strained to the substrate. Indices are on the axes of each space group's standard setting. Each crystal was relaxed beforehand in r²SCAN+rVV10 in VASP. The learned potential PET-MAD ranked its faces and endings, and with D3 chose the arrangement, and but for magnetic metals and some other magnets set the film's thinning and inner displacements and each slab's far face, which DFT holds as they are. r²SCAN+rVV10 in our DFT code (PAW, 480 eV, dipole correction) relaxed up to 6 Å on each side of the interface, and the same atoms of each slab alone, for up to three pairs of endings. The values are those of the pair with the highest work of separation less the cost of its two cuts, which is the potential's less what the bare slabs gain in DFT.", "check_against_measurements": {"summary": "The works were compared with published values for 30 pairs. The 6 pairs of solid elements, whose values rest on estimated surface energies, were 0.27 J/m² off (root mean square), but the 24 of a metal on a carbide, nitride or boride, mostly measured as liquid drops and then raised by 28% (the median by which the solid metals' calculated surface energies exceed their liquids' measured surface tensions), were 1.3 J/m² too high on average, and their differences hardly beat predicting none (1.15 against 1.26 J/m²). The work functions of 41 faces, nearly all of elements, were 0.31 eV off, and 0.11 eV too low on average. Works between other compounds, and the distance, are unchecked. About a fifth of the library was added after this comparison: most of its magnets, ordered alloys and semimetals, every crystal of over 24 atoms, and those with Pr, Nd or a noble gas.", "properties": {"work of separation": {"bar": "missed, with an error in a change of 1.18 J/m², against a bar of 0.45 and 1.44 for predicting no change", "least_change_taken_as_resolved": "1.45 J/m²"}, "contact potential": {"bar": "missed, with an error in a change of 0.41 eV, against a bar of 0.30 and 0.82 for predicting no change", "least_change_taken_as_resolved": "0.45 eV"}}}, "warnings": ["Only those faces of Pd₂₀Te₇ that have small cells were tried, so it may have one of lower energy.", "Nothing tests how far the two crystals would react in time, or whether this interface could be grown. Other faces, endings or oxygen contents can give very different values."], "substrate": {"formula": "Pd20Te7", "space_group": "R-3", "lattice_lengths_A": [11.879, 11.879, 11.262], "face": "(10-11)", "cells_in_the_ending": 1, "outer_planes_before_relaxing": "Pd₂, Pd₂Te at 0.6 Å, Pd at 0.8 Å, Pd at 1.2 Å", "on_the_relaxed_bare_face": "each element's outermost atom lies at a depth of 0.0 Å for Te and 0.3 Å for Pd", "bare_work_function_eV": 4.91}, "film": {"formula": "NbSe2", "space_group": "P6_3/mmc", "lattice_lengths_A": [3.467, 3.467, 12.687], "face": "(0001)", "cells_in_the_ending": 1, "outer_planes_before_relaxing": "Se, Nb at 1.7 Å", "on_the_relaxed_bare_face": "each element's outermost atom lies at a depth of 0.0 Å for Se and 1.7 Å for Nb", "note": "The lattice lengths are the unstrained crystal's, and the bare levels the strained film's.", "bare_work_function_eV": 5.74}, "fit": "12 cells of NbSe₂(0001) on 2 of Pd₂₀Te₇(10-11), with [1-210] along [10-1-2], in 120.8 Å² and 180 atoms; the film is strained by −1.1% and −2.2% in the plane and +1.1% along its normal", "values": {"work_of_separation_J_per_m2": 1.13, "shortest_distance_across_A": 2.43, "contact_potential_eV": 0.83}, "standard_errors": {}, "definitions": {"work_of_separation_J_per_m2": "The energy to part the interface into two relaxed slabs, with the film still strained.", "shortest_distance_across_A": "The shortest distance between an atom of the substrate and one of the film.", "contact_potential_eV": "The film's work function less the substrate's, on the bare faces that join."}, "search": ["the learned potential PET-MAD, with D3's dispersion, relaxed 48 placings of 3 pairs of endings, and has a work of separation of 1.28 J/m² for this one", "Pd₂₀Te₇ ends, before relaxing and in one cell of its face, in Pd₂, Pd₂Te at 0.6 Å, Pd at 0.8 Å, Pd at 1.2 Å", "NbSe₂ ends, before relaxing and in one cell of its face, in Se, Nb at 1.7 Å"], "other_endings": ["in the same DFT with Pd₂₀Te₇ ending in Pd₄Te, PdTe at 1.1 Å, Pd₂ at 1.8 Å, Pd₂Te at 2.4 Å, which ranks 0.11 J/m² behind: contact potential +0.83 eV and work of separation 0.99 J/m², with a bare work function of 4.91 eV for Pd₂₀Te₇ and Se–Pd nearest across (its joined cell's furthest atom, of Te, moved 0.45 Å; less sure, for a rearranged bare slab)", "in the same DFT with Pd₂₀Te₇ ending in PdTe, Pd₄Te at 1.1 Å, PdTe at 2.1 Å, Pd₂ at 2.8 Å, which ranks 0.35 J/m² behind: contact potential +0.89 eV and work of separation 0.78 J/m², with a bare work function of 4.85 eV for Pd₂₀Te₇ and Se–Pd nearest across (its joined cell's furthest atom, of Te, moved 0.95 Å)"], "bonding": "shortest distance across 2.43 Å (Se–Pd, the film's atom first); contacts within 1.17 times their covalent radii and 0.7 Å of both atoms' shortest: Se–Pd 14.1 per nm² at 2.43–2.92 Å, Se–Te 0.8 per nm² at 2.90 Å, Nb–Pd 0.8 per nm² at 3.26 Å", "structure": {"cell_A": [[6.613, 7.725, 0.0], [-9.024, 7.725, 0.0], [0.0, 0.0, 40.32]], "symbols": "Pd Te Pd Pd Te Pd Pd Te Pd Pd Pd Te Pd Pd Pd Pd Te Pd Pd Te Pd Pd Pd Pd Te Pd Pd Pd Te Pd Pd Te Pd Pd Te Pd Pd Pd Te Pd Pd Pd Pd Te Pd Pd Te Pd Pd Pd Pd Te Pd Pd Pd Te Pd Pd Te Pd Pd Te Pd Pd Pd Te Pd Pd Pd Pd Te Pd Pd Te Pd Pd Pd Pd Te Pd Pd Pd Te Pd Pd Te Pd Pd Te Pd Pd Pd Te Pd Pd Pd Pd Te Pd Pd Te Pd Pd Pd Pd Te Pd Pd Se Nb Se Se Nb Se Se Nb Se Se Nb Se Se Nb Se Se Nb Se Se Nb Se Se Nb Se Se Nb Se Se Nb Se Se Nb Se Se Nb Se Se Nb Se Se Nb Se Se Nb Se Se Nb Se Se Nb Se Se Nb Se Se Nb Se Se Nb Se Se Nb Se Se Nb Se Se Nb Se Se Nb Se", "substrate_atoms": 108, "positions_from_the_learned_potential_A": [[-4.59, 10.08, 7.82], [-2.27, 9.02, 7.29], [-2.28, 11.56, 8.32], [-2.61, 14.39, 8.33], [4.18, 4.97, 8.08], [1.92, 3.34, 8.38], [1.33, 6.0, 8.38], [-6.46, 8.52, 8.85], [3.84, 7.53, 9.01], [-3.74, 9.99, 10.38], [-1.15, 9.26, 9.69], [0.44, 4.34, 10.35], [0.13, 6.96, 10.78], [-3.35, 12.95, 10.63], [2.94, 5.2, 10.58], [-6.67, 10.1, 11.07], [5.32, 7.76, 11.54], [-5.16, 7.85, 11.61], [-1.98, 10.97, 12.36], [-4.75, 11.3, 12.35], [0.85, 0.99, 12.87], [-2.31, 13.67, 13.26], [3.89, 5.96, 13.35], [1.72, 4.14, 13.35], [1.38, 6.84, 13.64], [-5.71, 9.53, 14.06], [-2.98, 8.55, 14.09], [-3.5, 11.39, 14.67], [0.17, 2.64, 14.86], [0.23, 5.19, 15.67], [-7.94, 8.0, 15.67], [5.41, 6.32, 15.76], [3.12, 4.64, 15.85], [2.77, 7.44, 15.85], [-4.99, 10.0, 16.64], [-2.55, 8.87, 16.86], [-3.16, 11.82, 17.47], [0.94, 2.98, 17.33], [1.54, 5.63, 18.05], [-6.53, 8.47, 18.18], [-0.91, 6.64, 18.1], [4.09, 6.46, 18.14], [-5.8, 11.41, 18.83], [-0.21, 1.44, 19.24], [-3.94, 9.46, 19.2], [-0.04, 4.11, 19.67], [-3.58, 12.6, 19.95], [1.76, 2.41, 20.82], [-0.34, 6.62, 20.87], [4.53, 7.14, 20.85], [2.23, 5.41, 20.77], [-5.6, 8.07, 20.64], [-4.92, 11.21, 21.79], [-2.29, 10.53, 21.34], [3.23, 10.08, 7.82], [-1.06, 1.29, 7.29], [-1.08, 3.83, 8.32], [-1.4, 6.66, 8.33], [-3.64, 4.97, 8.08], [0.71, 11.07, 8.38], [-6.49, 6.0, 8.38], [1.36, 8.52, 8.85], [-3.98, 7.53, 9.01], [-2.53, 2.27, 10.38], [0.06, 1.54, 9.69], [-0.77, 12.06, 10.35], [-7.69, 6.96, 10.78], [-2.14, 5.23, 10.63], [-4.87, 5.2, 10.58], [1.15, 10.1, 11.07], [-2.49, 7.76, 11.54], [2.66, 7.85, 11.61], [-0.78, 3.24, 12.36], [-3.55, 3.57, 12.35], [-0.35, 8.72, 12.87], [-1.1, 5.94, 13.26], [-3.93, 5.96, 13.35], [0.52, 11.87, 13.35], [-6.44, 6.84, 13.64], [2.11, 9.53, 14.06], [4.83, 8.55, 14.09], [-2.29, 3.66, 14.67], [-1.03, 10.37, 14.86], [-0.97, 12.92, 15.67], [-0.12, 8.0, 15.67], [-2.41, 6.32, 15.76], [-4.7, 4.64, 15.85], [-5.05, 7.44, 15.85], [2.8, 9.99, 16.62], [-1.31, 1.22, 16.77], [-1.98, 4.06, 17.5], [-0.54, 10.75, 17.49], [-6.25, 5.73, 17.84], [1.17, 8.48, 18.12], [-2.13, 14.47, 18.09], [-3.77, 6.59, 18.26], [1.92, 11.45, 18.68], [-1.3, 9.01, 19.37], [3.76, 9.13, 18.99], [-0.97, 12.47, 19.8], [-2.45, 5.08, 20.0], [0.42, 10.41, 20.86], [-8.18, 7.29, 20.85], [-2.95, 7.56, 21.05], [-5.02, 5.47, 20.89], [2.01, 8.19, 20.73], [3.09, 10.73, 21.08], [-1.09, 1.88, 21.69], [-4.35, 4.28, 33.03], [-2.49, 4.92, 31.34], [-4.35, 4.29, 29.67], [-2.77, 3.0, 26.67], [-2.45, 4.99, 25.02], [-2.85, 3.04, 23.42], [0.16, 0.42, 33.03], [-7.0, 8.79, 31.34], [0.17, 0.42, 29.67], [-7.37, 6.81, 26.71], [-7.07, 8.75, 25.06], [-7.43, 6.85, 23.32], [3.42, 8.79, 33.03], [-1.33, 1.71, 31.34], [3.42, 8.79, 29.67], [4.97, 7.55, 26.7], [-1.25, 1.72, 24.96], [4.91, 7.46, 23.33], [0.06, 9.43, 33.03], [1.92, 10.07, 31.34], [0.06, 9.44, 29.67], [1.57, 8.14, 26.75], [1.9, 10.13, 25.12], [1.58, 8.16, 23.58], [-1.09, 12.65, 33.03], [-5.85, 5.57, 31.34], [-1.09, 12.66, 29.67], [0.37, 11.38, 26.74], [-5.9, 5.54, 24.98], [0.41, 11.28, 23.31], [4.57, 5.57, 33.03], [-2.59, 13.94, 31.34], [4.58, 5.57, 29.67], [-2.97, 11.99, 26.69], [-2.62, 13.95, 25.03], [-2.92, 11.99, 23.38], [1.22, 6.22, 33.03], [3.08, 6.86, 31.34], [1.22, 6.22, 29.67], [2.7, 4.91, 26.73], [3.12, 6.83, 25.1], [2.65, 5.02, 23.31], [-2.14, 6.86, 33.03], [-0.28, 7.5, 31.34], [-2.14, 6.86, 29.67], [-0.64, 5.56, 26.75], [-0.36, 7.49, 25.1], [-0.61, 5.63, 23.31], [-3.3, 10.08, 33.03], [-1.44, 10.72, 31.34], [-3.29, 10.08, 29.67], [-1.82, 8.79, 26.77], [-1.45, 10.68, 25.05], [-1.84, 8.73, 23.34], [2.37, 3.0, 33.03], [-4.79, 11.36, 31.34], [2.37, 3.0, 29.67], [-5.18, 9.43, 26.7], [-4.84, 11.4, 25.02], [-5.17, 9.35, 23.48], [-0.99, 3.64, 33.03], [0.87, 4.28, 31.34], [-0.99, 3.64, 29.67], [0.52, 2.38, 26.7], [0.84, 4.32, 25.01], [0.69, 2.42, 23.3], [-5.5, 7.5, 33.03], [-3.64, 8.14, 31.34], [-5.5, 7.51, 29.67], [-4.04, 6.16, 26.7], [-3.63, 8.1, 25.09], [-4.0, 6.19, 23.35]], "relaxed_positions_A": [[-4.59, 10.08, 7.82], [-2.27, 9.02, 7.29], [-2.28, 11.56, 8.32], [-2.61, 14.39, 8.33], [4.18, 4.97, 8.08], [1.92, 3.34, 8.38], [1.33, 6.0, 8.38], [-6.46, 8.52, 8.85], [3.84, 7.53, 9.01], [-3.74, 9.99, 10.38], [-1.15, 9.26, 9.69], [0.44, 4.34, 10.35], [0.13, 6.96, 10.78], [-3.35, 12.95, 10.63], [2.94, 5.2, 10.58], [-6.67, 10.1, 11.07], [5.32, 7.76, 11.54], [-5.16, 7.85, 11.61], [-1.98, 10.97, 12.36], [-4.75, 11.3, 12.35], [0.85, 0.99, 12.87], [-2.31, 13.67, 13.26], [3.89, 5.96, 13.35], [1.72, 4.14, 13.35], [1.38, 6.84, 13.64], [-5.71, 9.53, 14.06], [-2.98, 8.55, 14.09], [-3.5, 11.39, 14.67], [0.17, 2.64, 14.86], [0.23, 5.19, 15.67], [-7.94, 8.0, 15.67], [5.41, 6.32, 15.76], [3.12, 4.64, 15.85], [2.77, 7.44, 15.85], [-4.99, 10.0, 16.64], [-2.51, 8.97, 16.86], [-3.14, 11.84, 17.46], [1.04, 2.99, 17.3], [1.56, 5.69, 18.0], [-6.53, 8.46, 18.21], [-0.89, 6.71, 18.22], [4.12, 6.49, 18.15], [-5.76, 11.51, 18.82], [-0.14, 1.46, 19.19], [-3.98, 9.5, 19.17], [0.01, 4.13, 19.62], [-3.55, 12.61, 19.97], [1.81, 2.46, 20.77], [-0.35, 6.5, 20.98], [4.61, 7.17, 20.87], [2.25, 5.49, 20.75], [-5.57, 8.13, 20.69], [-4.89, 11.25, 21.82], [-2.26, 10.58, 21.38], [3.23, 10.08, 7.82], [-1.06, 1.29, 7.29], [-1.08, 3.83, 8.32], [-1.4, 6.66, 8.33], [-3.64, 4.97, 8.08], [0.71, 11.07, 8.38], [-6.49, 6.0, 8.38], [1.36, 8.52, 8.85], [-3.98, 7.53, 9.01], [-2.53, 2.27, 10.38], [0.06, 1.54, 9.69], [-0.77, 12.06, 10.35], [-7.69, 6.96, 10.78], [-2.14, 5.23, 10.63], [-4.87, 5.2, 10.58], [1.15, 10.1, 11.07], [-2.49, 7.76, 11.54], [2.66, 7.85, 11.61], [-0.78, 3.24, 12.36], [-3.55, 3.57, 12.35], [-0.35, 8.72, 12.87], [-1.1, 5.94, 13.26], [-3.93, 5.96, 13.35], [0.52, 11.87, 13.35], [-6.44, 6.84, 13.64], [2.11, 9.53, 14.06], [4.83, 8.55, 14.09], [-2.29, 3.66, 14.67], [-1.03, 10.37, 14.86], [-0.97, 12.92, 15.67], [-0.12, 8.0, 15.67], [-2.41, 6.32, 15.76], [-4.7, 4.64, 15.85], [-5.05, 7.44, 15.85], [2.84, 9.99, 16.61], [-1.28, 1.31, 16.77], [-1.92, 4.15, 17.47], [-0.47, 10.84, 17.52], [-6.21, 5.75, 17.86], [1.17, 8.55, 18.14], [-2.12, 14.47, 18.1], [-3.72, 6.63, 18.22], [2.05, 11.5, 18.67], [-1.32, 9.12, 19.34], [3.78, 9.12, 19.0], [-0.91, 12.55, 19.86], [-2.42, 5.08, 19.99], [0.47, 10.45, 20.82], [-8.15, 7.34, 20.87], [-2.9, 7.6, 20.9], [-4.97, 5.53, 20.86], [2.03, 8.19, 20.73], [3.15, 10.7, 21.1], [-0.99, 1.93, 21.6], [-4.36, 4.25, 33.12], [-2.5, 4.89, 31.43], [-4.36, 4.25, 29.76], [-2.81, 2.97, 26.69], [-2.5, 4.97, 25.06], [-2.87, 3.01, 23.46], [0.15, 0.39, 33.12], [-7.01, 8.75, 31.43], [0.15, 0.39, 29.76], [-7.37, 6.8, 26.72], [-7.11, 8.78, 25.1], [-7.44, 6.84, 23.37], [3.41, 8.76, 33.12], [-1.35, 1.67, 31.43], [3.41, 8.76, 29.76], [4.94, 7.52, 26.74], [-1.25, 1.69, 24.99], [4.88, 7.44, 23.36], [0.05, 9.4, 33.12], [1.91, 10.04, 31.43], [0.05, 9.4, 29.76], [1.56, 8.12, 26.78], [1.83, 10.12, 25.13], [1.57, 8.13, 23.59], [-1.11, 12.62, 33.12], [-5.86, 5.54, 31.43], [-1.1, 12.62, 29.76], [0.36, 11.36, 26.78], [-5.89, 5.5, 25.01], [0.4, 11.29, 23.3], [4.56, 5.54, 33.12], [-2.6, 13.9, 31.43], [4.56, 5.54, 29.76], [-2.97, 11.97, 26.71], [-2.65, 13.94, 25.06], [-2.94, 11.95, 23.45], [1.2, 6.18, 33.12], [3.06, 6.82, 31.43], [1.2, 6.19, 29.76], [2.69, 4.89, 26.78], [3.1, 6.8, 25.12], [2.62, 4.99, 23.33], [-2.16, 6.83, 33.12], [-0.3, 7.47, 31.43], [-2.16, 6.83, 29.76], [-0.65, 5.55, 26.76], [-0.37, 7.5, 25.12], [-0.63, 5.59, 23.38], [-3.31, 10.05, 33.12], [-1.45, 10.69, 31.43], [-3.31, 10.05, 29.76], [-1.82, 8.78, 26.81], [-1.43, 10.64, 25.07], [-1.83, 8.72, 23.34], [2.35, 2.96, 33.12], [-4.81, 11.33, 31.43], [2.36, 2.97, 29.76], [-5.17, 9.4, 26.73], [-4.89, 11.37, 25.07], [-5.18, 9.33, 23.5], [-1.0, 3.61, 33.12], [0.86, 4.25, 31.43], [-1.0, 3.61, 29.76], [0.49, 2.35, 26.77], [0.86, 4.26, 25.05], [0.66, 2.4, 23.32], [-5.52, 7.47, 33.12], [-3.66, 8.11, 31.43], [-5.51, 7.47, 29.76], [-4.06, 6.16, 26.74], [-3.59, 8.09, 25.1], [-4.03, 6.17, 23.38]], "largest_force_eV_per_A": 0.039}, "run_times": ["structure search with the learned potential PET-MAD and D3 (180 atoms): 361 s on 16 vCPUs (AMD EPYC).", "r²SCAN+rVV10 relaxation of a slab in our DFT code, 7 runs (72 to 180 atoms): 42 to 1,583 s each on 16 vCPUs (Intel Xeon).", "r²SCAN+rVV10 single point of a slab in our DFT code, 3 runs (180 atoms): 536 to 1,053 s each on 60 vCPUs (AMD EPYC, Intel Xeon).", "r²SCAN+rVV10 single point of a slab in our DFT code, 4 runs (72 to 108 atoms): 40 to 677 s each on 16 vCPUs (AMD EPYC, Intel Xeon)."]}